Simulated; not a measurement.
{"formula": "RhPt2Cu8", "space_group": "C2/m", "property": "relaxed structure and formation energy", "method": {"name": "r²SCAN", "program": "dft", "known_error": "On alloys and other crystals with few anions or none in our tests, it missed measured formation enthalpies by 0.05 eV per atom and volumes by 1.5% on average. Its competing phases and elements may have used any of our builds. Put on one zero, their energies agreed within 0.13 meV per atom in nine of ten, but about one magnetic run in fifty ended in another state."}, "notes": ["A learned potential took the relaxation's first steps, and DFT finished it. No distortion of lower symmetry was looked for, except any that an order of spins or orbitals brings, so the crystal may be unstable against one.", "The values with spin–orbit coupling rest on a further run, with no atom moved. All the others leave it out.", "The hull is built from a list of measured and predicted phases of these elements, in the same method. Most of those were relaxed by a learned potential and then loosely by DFT, which in a few left the potential's cell as it was.", "In our tests the cohesive energies of 22 transition metals missed by 0.4 eV per atom on average, and a compound carries its elements' errors in proportion.", "The states at the Fermi level are averaged over about 0.1 eV.", "A label such as Cu1 counts that element's sites, in the structure's order.", "The formation energy is relative to fcc Rh, fcc Pt and fcc Cu.", "Our list of phases has no other structure of this formula, so none was compared."], "values": {"formation_energy_eV_per_atom": -0.067, "energy_above_hull_meV_per_atom": 52, "cohesive_energy_eV_per_atom": 4.43, "band_gap_eV": 0.0, "states_at_fermi_level_per_eV_per_atom": 0.36, "unenhanced_sommerfeld_coefficient_mJ_per_K2_per_mol_of_atoms": 0.84, "density_g_per_cm3": 12.11, "volume_Å3_per_atom": 12.49, "magnetic_order": "none", "formation_energy_with_spin_orbit_eV_per_atom": -0.061, "band_gap_with_spin_orbit_eV": 0.0, "states_at_fermi_level_with_spin_orbit_per_eV_per_atom": 0.37, "dimensions_of_bonding": 3, "is_polar": false, "nearest_neighbours_Å": {"Cu–Cu": 2.49, "Rh–Cu": 2.54, "Pt–Cu": 2.56}, "neighbours": {"Rh": "12 Cu at 2.54 to 2.61 Å [cuboctahedron]", "Pt": "10 Cu at 2.56 to 2.68 Å and 2 Pt at 2.71 Å [cuboctahedron]", "Cu1": "8 Cu at 2.49 to 2.66 Å, 1 Rh at 2.59 Å and 3 Pt (2 at 2.63 and 1 at 2.68 Å) [cuboctahedron]", "Cu2": "1 Rh at 2.54 Å, 3 Pt (1 at 2.56 and 2 at 2.58 Å) and 8 Cu at 2.57 to 2.66 Å [cuboctahedron]", "Cu3": "7 Cu at 2.54 to 2.66 Å, 2 Rh at 2.61 Å and 3 Pt (2 at 2.64 and 1 at 2.66 Å) [cuboctahedron]", "Cu4": "9 Cu at 2.54 to 2.63 Å, 1 Pt at 2.57 Å and 2 Rh at 2.60 Å [cuboctahedron]"}, "shortest_distances_of_other_pairs_Å": {"Rh–Pt": 3.67, "Rh–Rh": 3.75}, "lowest_mixture_of_other_formulas": [{"formula": "PtCu3", "space_group": "P4/mmm", "share_of_atoms": 0.545, "formation_energy_eV_per_atom": -0.16, "structure_is_by_analogy": true}, {"formula": "PtCu7", "space_group": "Fm-3m", "share_of_atoms": 0.364, "formation_energy_eV_per_atom": -0.088, "structure_is_from": "Alexandria"}, {"formula": "Rh", "share_of_atoms": 0.091}], "energy_above_that_mixture_meV_per_atom": 52}, "structure": {"cell": {"a": 13.162, "b": 3.749, "c": 5.761, "beta": 104.88}, "sites": [["Rh", "2a", 0, 0, 0], ["Pt", "4i", 0.2753, 0, 0.355], ["Cu", "4i", 0.0879, 0, 0.4572], ["Cu", "4i", 0.1792, 0, 0.9088], ["Cu", "4i", 0.3641, 0, 0.8245], ["Cu", "4i", 0.4586, 0, 0.2747]], "relaxed_in": "r²SCAN", "before_relaxation": {"source": "a calculated one from the Alexandria database", "space_group": "C2/m", "cell": {"a": 13.341, "b": 3.783, "c": 5.849, "beta": 105.08}, "sites": [["Rh", "2a", 0, 0, 0], ["Pt", "4i", 0.2751, 0, 0.3559], ["Cu", "4i", 0.088, 0, 0.4569], ["Cu", "4i", 0.1798, 0, 0.9095], ["Cu", "4i", 0.3643, 0, 0.8239], ["Cu", "4i", 0.4577, 0, 0.2741]]}}, "notes_on_the_results": {"notes": ["No lower state came from starting with parallel or opposed spins."]}, "run_times": {"relaxation_and_ground_state": ["The learned potential PET-MAD, first guess at the structure, which DFT may not use (11 atoms): 16 s on 4 vCPUs (AMD EPYC).", "r²SCAN single point, 4 runs (11 atoms): from 19 s (72 k-points, spin-polarised) to 27 s (240 k-points, light settings) on 4 vCPUs (Intel Xeon), summing to 95 s.", "r²SCAN single point, 8 runs: from 13 s (11 atoms, 240 k-points, spin-polarised, light settings) to 53 s (22 atoms, 144 k-points, spin-polarised, light settings) on 16 vCPUs (Intel Xeon), summing to 4.3 min.", "r²SCAN relaxation, 2 runs (11 atoms): 24 s (315 k-points, 5 steps) and 29 s (720 k-points, 4 steps) on 16 vCPUs (Intel Xeon).", "r²SCAN single point with band energies (11 atoms, 360 k-points, bands at 432 k-points): 25 s on 16 vCPUs (Intel Xeon).", "r²SCAN single point with density of states (11 atoms, 135 k-points, 1,080-point k-mesh for the density of states): 20 s on 16 vCPUs (Intel Xeon).", "r²SCAN+SOC single point with density of states (11 atoms, 135 k-points, 1,080-point k-mesh for the density of states): 1.7 min on 16 vCPUs (Intel Xeon).", "Together these used 2.2 vCPU-hours."]}}